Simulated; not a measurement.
{"formula": "Na2Fe3F8", "space_group": "C2/m", "property": "band gap", "method": {"name": "HSE06, without phonons or spin–orbit coupling", "program": "dft", "known_error": "In our tests on 44 magnetic insulators of 3d metals, HSE06 missed the measured gap, mostly an edge of absorption, by 0.7 eV on average, and was usually too wide."}, "notes": ["The least direct gap is taken within one spin.", "Excitations within a partly filled d shell can absorb light far below this gap.", "Coordinates of k are in the reciprocal axes of the conventional cell.", "The remaining notes are on the crystal's structure and ground state.", "r²SCAN+U can choose the wrong magnetic order, or give one to a crystal that really has none."], "caution": "The crystal's structure or ground state is in some doubt; see the notes after the results.", "values": {"band_gap_eV": 3.19, "gap_type": "between opposite spins", "valence_top_at": "zone-boundary point k = (0, 0, 0.5)", "conduction_bottom_at": "Γ", "least_direct_gap_eV": 3.48, "least_direct_gap_at": "Γ", "sizes_of_the_largest_moments_within_atomic_spheres_μB": {"Fe": 3.51}}, "structure": {"cell": {"a": 11.169, "b": 6.408, "c": 5.314, "beta": 111.97}, "sites": [["Na", "4i", 0.2809, 0, 0.842], ["Fe", "2a", 0, 0, 0], ["Fe", "4h", 0, 0.2597, 0.5], ["F", "4i", 0.1049, 0, 0.4221], ["F", "4i", 0.3996, 0, 0.5845], ["F", "8j", 0.1114, 0.2168, 0.8975]], "relaxed_in": "r²SCAN+U (U = 2.5 eV on Fe)", "starting_structure": "a guess, made by putting other elements into a known structure and scaling its cell"}, "ground_state": {"method": "r²SCAN+U", "program": "dft", "energy_above_hull_meV_per_atom": 33, "band_gap_eV": 2.51, "magnetic_order": "ferromagnetic", "kind_of_order_is_decided_in_this_method": false}, "notes_on_the_results": {"notes": ["The valence top is in the minority spin, and the conduction bottom in the other.", "The remaining notes are on the crystal's structure and ground state.", "The magnetic order is undecided, since the lowest states are too close to rank with confidence.", "The gap depends on the order: in r²SCAN+U and on the same k-points, another state, with opposed spins and no net moment, has a gap that is 0.18 eV wider."]}, "run_times": {"this_property": ["HSE06 single point with band energies (13 atoms, 48 k-points, bands at 3 k-points, spin-polarised): 1.7 min on 16 vCPUs (Intel Xeon)."]}}